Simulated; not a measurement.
{"formula": "NiV3O8", "space_group": "C2", "property": "electric field gradients and quadrupole couplings", "method": {"name": "r²SCAN+U (U = 2.4 eV on Ni and 1 eV on V)", "program": "our DFT code", "known_error": "In our tests on 74 crystals, none a known magnet or with a U, 83 quadrupole couplings lay typically 10% from the measured ones, but small ones can be far off, and in four salts with nearly degenerate d orbitals Fe's Mössbauer splittings were mostly 1.6 to 3 times too large."}, "notes": ["The gradients are for atoms at rest. Vzz is the tensor's principal value of largest size. A coupling is the size of eQVzz/h, for the isotope's tabulated quadrupole moment Q (Stone, IAEA, INDC(NDS)-0833, 2021). A site's number counts its element's sites in the structure's order.", "The gradient at Ni is less sure than the known error says. In our repeats of gradients over 0.3 × 10²¹ V/m² that passed our other checks, our DFT code's and VASP's sizes differed by over a quarter at 17 of 48 sites of Ni and 12 of 44 of Ir, against 4% of all others.", "The gradients are those of the magnetic state, whose order, uneven filling of the orbitals or slight distortion can give a site a gradient or an asymmetry that the structure's symmetry forbids. Where it makes a site's atoms differ, the largest is given. An NQR line leaves out the hyperfine field of that order, which would split it.", "The remaining notes are on the crystal's structure and ground state.", "In our tests on oxides, the gap in r²SCAN with a U missed measured ones by 0.5 eV on average, and was about as often too wide as too narrow.", "r²SCAN+U can choose the wrong magnetic order, or give one to a crystal that really has none."], "caution": "Some of these results are doubtful; see the notes after them.", "values": {"sites": {"Ni": {"Vzz_1e21_V_per_m2": -5.07, "asymmetry": 0.85, "isotope": "61Ni", "quadrupole_coupling_size_MHz": 19.9, "highest_NQR_line_MHz": 11.1}, "V1": {"Vzz_1e21_V_per_m2": -7.3, "asymmetry": 0.52, "Vzz_axis": "at 55° to its shortest bond (to O)", "isotope": "51V", "quadrupole_coupling_size_MHz": 9.18, "highest_NQR_line_MHz": 1.91}, "V2": {"Vzz_1e21_V_per_m2": 2.87, "asymmetry": 1.0, "isotope": "51V", "quadrupole_coupling_size_MHz": 3.61, "highest_NQR_line_MHz": 0.691}, "O1": {"Vzz_1e21_V_per_m2": 4.07, "asymmetry": 0.03, "isotope": "17O", "quadrupole_coupling_size_MHz": 2.52, "highest_NQR_line_MHz": 0.756}, "O2": {"Vzz_1e21_V_per_m2": 3.21, "asymmetry": 0.86, "isotope": "17O", "quadrupole_coupling_size_MHz": 1.99, "highest_NQR_line_MHz": 0.537}, "O3": {"Vzz_1e21_V_per_m2": 3.78, "asymmetry": 0.31, "isotope": "17O", "quadrupole_coupling_size_MHz": 2.34, "highest_NQR_line_MHz": 0.689}, "O4": {"Vzz_1e21_V_per_m2": 3.52, "asymmetry": 0.87, "isotope": "17O", "quadrupole_coupling_size_MHz": 2.18, "highest_NQR_line_MHz": 0.589}}}, "structure": {"cell": {"a": 8.132, "b": 7.558, "c": 7.542, "beta": 92.91}, "sites": [["Ni", "2a", 0, 0, 0], ["V", "2b", 0, 0.6321, 0.5], ["V", "4c", 0.1935, 0.327, 0.2481], ["O", "4c", 0.0666, 0.4998, 0.3257], ["O", "4c", 0.0772, 0.1556, 0.1871], ["O", "4c", 0.1679, 0.7672, 0.5732], ["O", "4c", 0.1999, 0.9001, 0.9188]], "relaxed_in": "r²SCAN+U (U = 2.4 eV on Ni and 1 eV on V)", "starting_structure": "a calculated one from the Alexandria database"}, "ground_state": {"method": "r²SCAN+U", "program": "our DFT code", "energy_above_hull_meV_per_atom": 117, "magnetic_order": "antiferromagnetic"}, "notes_on_the_results": {"notes": ["By Löwdin's projections, V1's d orbitals hold 3.20 electrons, and dxy + dx²−y² − (dxz + dyz)/2 − dz² is −0.48, with z along the axis of Vzz; V2's d orbitals hold 3.23 electrons, and dxy + dx²−y² − (dxz + dyz)/2 − dz² is +0.12, with z along the axis of Vzz. These counts move charge from anions to cations, so they compare only between sites with like neighbours, and to about 0.03 electron. A positive imbalance makes Vzz more positive, but uneven p orbitals, which aren't counted, often outweigh it.", "Where the asymmetry is near 1, Vzz's sign and axis say little.", "The remaining notes are on the crystal's structure and ground state.", "Another structure of this formula, one from the Materials Project in space group Cm, lies 57 meV per atom below the crystal.", "In rougher runs, whose k-points may differ, another magnetic order has nearly the lowest one's energy, and a gap in r²SCAN+U that is about 0.4 eV narrower.", "The electrons with a U may settle in several states, and this is the lowest that a search found in this cell."]}, "run_times": {"this_property": ["Our DFT code, r²SCAN+U single point with electric field gradients (24 atoms, 96 k-points, spin-polarised): 53 s on 16 vCPUs (AMD EPYC).", "Our DFT code, r²SCAN+U single point (24 atoms, 96 k-points, spin-polarised): 66 s on 16 vCPUs (AMD EPYC).", "Together these used 32 vCPU-minutes."]}}